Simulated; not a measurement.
{"formula": "SrRu2O6", "space_group": "P-31m", "property": "effective masses", "method": {"name": "r²SCAN without spin–orbit coupling or phonons, as the bare bands' conductivity masses, averaged over each edge's carriers at 300 K", "program": "The DFT code and BoltzTraP2 26.3.1", "known_error": "We have no test on magnets or on bands as narrow as its electrons', whose masses depend strongly on the functional, and whose real carriers often hop as small polarons."}, "notes": ["A carrier's mass is the harmonic mean over directions.", "The distance to the next band is the least at one k-point, among the states within 0.1 eV of the edge.", "The moments are held in their order, which a real crystal may have lost at 300 K. Another order, even of nearly the same energy, can halve or double a heavy mass.", "The remaining notes are on the crystal's structure and ground state.", "r²SCAN can choose the wrong magnetic order, or give one to a crystal that really has none."], "caution": "Some of these results are doubtful; see the notes after them.", "values": {"electron_mass_mₑ": 5.7, "electron_masses_by_direction_mₑ": {"in the ab plane": 12, "along c": 2.8}, "electron_density_of_states_mass_mₑ": 5.8, "effective_density_of_conduction_states_at_300_K_per_cm3": 3.5e+20, "distance_to_the_next_conduction_band_of_its_spin_eV": 0.08, "hole_mass_mₑ": 1.8, "hole_masses_by_direction_mₑ": {"in the ab plane": 1.2, "along c": 10}, "hole_density_of_states_mass_mₑ": 5.0, "effective_density_of_valence_states_at_300_K_per_cm3": 2.8e+20, "distance_to_the_next_valence_band_of_its_spin_eV": 0.0}, "structure": {"cell": {"a": 5.216, "c": 5.254}, "sites": [["Sr", "1a", 0, 0, 0], ["Ru", "2d", "1/3", "2/3", 0.5], ["O", "6k", 0.379, 0, 0.2998]], "relaxed_in": "r²SCAN", "starting_structure": "a calculated one from the Materials Project"}, "ground_state": {"method": "r²SCAN", "program": "dft", "energy_above_hull_meV_per_atom": 0, "magnetic_order": "antiferromagnetic"}, "notes_on_the_results": {"notes": ["Two bands of one spin meet at the valence top.", "The gap of these bands, 1.07 eV, is well under HSE06's, 2.35, so their edges may be other states than the real ones, or have other shapes.", "The magnetic cell is twice as large as the crystal's primitive cell. That folds the bands, so the next band can be the same one, brought from another wavevector.", "The remaining notes are on the crystal's structure and ground state.", "Without a U, the gap in r²SCAN of a compound with moments on an open d shell can be several times too narrow.", "The ground state leaves out spin–orbit coupling, which is strong on Ru, and can change or remove the moments, and with them the order and any gap."]}, "run_times": {"this_property": ["r²SCAN single point with band energies, 6 runs (18 atoms, 196 k-points, spin-polarised): from 10 s (bands at 35 k-points) to 56 s (bands at 320 k-points) on 16 vCPUs (AMD EPYC), summing to 3.7 min.", "BoltzTraP2, band interpolation and Boltzmann transport (18 atoms, 20 bands, 411 irreducible k-points): 12 s on 4 vCPUs (Intel Xeon).", "Together these used 59 vCPU-minutes."]}}